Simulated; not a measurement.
{"formula": "La2Pd8P", "space_group": "Amm2", "property": "relaxed structure and formation energy", "method": {"name": "r²SCAN", "program": "dft", "known_error": "On alloys and other crystals with few anions or none in our tests, it missed measured formation enthalpies by 0.05 eV per atom and volumes by 1.5% on average. Its competing phases and elements may have used any of our builds. Put on one zero, their energies agreed within 0.13 meV per atom in nine of ten, but about one magnetic run in fifty ended in another state."}, "notes": ["A learned potential took the relaxation's first steps, and DFT finished it. No distortion of lower symmetry was looked for, except any that an order of spins or orbitals brings, so the crystal may be unstable against one.", "The hull is built from a list of measured and predicted phases of these elements, in the same method. Most of those were relaxed by a learned potential and then loosely by DFT, which in a few left the potential's cell as it was.", "In our tests the cohesive energies of 22 transition metals missed by 0.4 eV per atom on average, and a compound carries its elements' errors in proportion.", "The states at the Fermi level are averaged over about 0.1 eV.", "A label such as Pd1 counts that element's sites, in the structure's order.", "The formation energy is relative to double hcp La, fcc Pd (ferromagnetic in r²SCAN, unlike the real metal; the moments lower that metal by about 10 meV per Pd atom) and black P (measured enthalpies usually start from red P or else from white P, which lies higher).", "Our list of phases has no other structure of this formula, so none was compared."], "values": {"formation_energy_eV_per_atom": -0.81, "energy_above_hull_meV_per_atom": 0, "cohesive_energy_eV_per_atom": 4.81, "band_gap_eV": 0.0, "states_at_fermi_level_per_eV_per_atom": 0.39, "unenhanced_sommerfeld_coefficient_mJ_per_K2_per_mol_of_atoms": 0.92, "density_g_per_cm3": 9.47, "volume_Å3_per_atom": 18.49, "magnetic_order": "none", "dimensions_of_bonding": 3, "is_polar": true, "nearest_neighbours_Å": {"Pd–P": 2.27, "Pd–Pd": 2.68, "La–Pd": 2.98}, "neighbours": {"La": "15 Pd at 2.98 to 3.57 Å and 2 P at 3.42 Å", "Pd1": "2 P at 2.43 Å (127° apart), 6 Pd (4 at 2.92 and 2 at 2.95 Å) and 4 La (2 at 3.37 and 2 at 3.57 Å) [2 more Pd at 3.52 Å]", "Pd2": "1 P at 2.27 Å, 4 Pd (2 at 2.74 and 2 at 2.95 Å) and 4 La at 3.20 Å", "Pd3": "8 Pd (6 at 2.68 to 2.70 and 2 at 3.17 Å) and 3 La (2 at 2.98 and 1 at 3.02 Å)", "Pd4": "1 P at 2.27 Å, 7 Pd at 2.68 to 2.92 Å and 4 La (2 at 3.41 and 2 at 3.50 Å)", "Pd5": "8 Pd at 2.68 to 2.79 Å and 4 La (2 at 3.27 and 2 at 3.43 Å) [distorted icosahedron]", "P": "5 Pd (3 at 2.27 and 2 at 2.43 Å) and 4 La at 3.42 Å"}, "lowest_mixture_of_other_formulas": [{"formula": "La4Pd12P", "space_group": "I4mm", "share_of_atoms": 0.635, "formation_energy_eV_per_atom": -0.875, "structure_is_by_analogy": true}, {"formula": "La2Pd21P6", "space_group": "Fm-3m", "share_of_atoms": 0.217, "formation_energy_eV_per_atom": -0.677, "structure_is_from": "Alexandria"}, {"formula": "La2Pd14P", "space_group": "P4/nmm", "share_of_atoms": 0.148, "formation_energy_eV_per_atom": -0.566, "structure_is_by_analogy": true}], "energy_above_that_mixture_meV_per_atom": -24}, "structure": {"cell": {"a": 4.346, "b": 17.496, "c": 5.351}, "sites": [["La", "4d", 0, 0.1262, 0], ["Pd", "2a", 0, 0, 0.4762], ["Pd", "2b", 0.5, 0, 0.8486], ["Pd", "4d", 0, 0.2013, 0.4998], ["Pd", "4e", 0.5, 0.1113, 0.4887], ["Pd", "4e", 0.5, 0.2451, 0.7623], ["P", "2b", 0.5, 0, 0.272]], "relaxed_in": "r²SCAN", "before_relaxation": {"source": "a calculated one, made by putting other elements into a structure from the Materials Project or the Crystallography Open Database and relaxing it with the learned potential PET-OMat", "space_group": "Amm2", "cell": {"a": 4.38, "b": 17.533, "c": 5.395}, "sites": [["La", "4d", 0, 0.126, 0], ["Pd", "2a", 0, 0, 0.4841], ["Pd", "2b", 0.5, 0, 0.8544], ["Pd", "4d", 0, 0.2011, 0.5009], ["Pd", "4e", 0.5, 0.1109, 0.4933], ["Pd", "4e", 0.5, 0.2469, 0.7588], ["P", "2b", 0.5, 0, 0.2759]]}}, "notes_on_the_results": {"notes": ["The relaxed crystal is itself among the listed phases, one from OQMD.", "No lower state came from starting with parallel spins."]}, "run_times": {"relaxation_and_ground_state": ["The learned potential PET-MAD, first guess at the structure, which DFT may not use (11 atoms): 11 s on 4 vCPUs (AMD EPYC).", "r²SCAN single point, 5 runs (11 atoms): from 11 s (168 k-points, light settings) to 29 s (432 k-points) on 4 vCPUs (AMD EPYC), summing to 99 s.", "r²SCAN relaxation (11 atoms, 224 k-points, 5 steps): 21 s on 16 vCPUs (AMD EPYC).", "r²SCAN single point with band energies (11 atoms, 240 k-points, bands at 182 k-points): 27 s on 16 vCPUs (AMD EPYC).", "Together these used 20 vCPU-minutes."]}}